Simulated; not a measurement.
{"formula": "NbW2", "space_group": "P-3m1", "property": "optical response and colour of a metal", "method": {"name": "r²SCAN", "program": "dft", "known_error": "In our tests on 21 metals, its reflectance near 633 nm missed the measured one by 4 percentage points in the median, but by 19 to 28 in copper, TiN and AuAl₂, and in an earlier test by 38 in VN."}, "notes": ["The spectrum is that of independent particles, without local fields or spin–orbit coupling. The free electrons' damping isn't calculated, but taken as 0.1 eV. The transitions between bands are smeared by 0.1 eV, and their lifetimes, which would smooth peaks and dips, are left out.", "A reflectance is a flat surface's at normal incidence, and the colour is that of its mirror reflection in daylight. They and ε are means over polarisations. The film is free-standing and has that mean ε, and the sunlight is AM1.5G. The sphere is far smaller than the wavelength, and a value for a range is a mean over photon energy.", "The lowest plasmon is taken as the first energy at which ε₁ rises through zero with an ε₂ under 2, or under 5 if that zero is sharp. The strongest peak of energy loss can lie far higher. Over 8 eV ε₁ often grazes zero, so the plasmon can be many eV wide, and another zero could have counted. Its energy hasn't been tested against measurement."], "values": {"unscreened_plasma_energy_of_free_electrons_eV": 7.53, "least_unscreened_plasma_energy_over_polarisations_eV": 7.46, "polarisation_of_plasmon_and_onset": "none, as they are those of the mean ε", "lowest_plasmon_eV": 14.99, "interband_onset_eV": null, "reflectance_percent": {"450 nm": 53, "550 nm": 55, "633 nm": 59, "650 nm": 60}, "permittivity_at_633_nm": {"ε1": -3.9, "ε2": 23}, "interband_ε2": {"0.5 eV": 35, "0.75 eV": 31, "1 eV": 29, "1.25 eV": 32, "1.5 eV": 29, "2 eV": 22, "3 eV": 22, "5 eV": 21}, "plasmonic_quality_−ε1/ε2_at_633_nm": 0.17, "colour_CIELAB": {"L*": 79, "a*": 2, "b*": 3, "C*": 3}, "sunlight_absorbed_by_an_opaque_piece_percent": 35, "daylight_through_a_10_nm_film_percent": 20, "width_of_hyperbolic_range_eV": 0.0, "absorption_of_a_small_sphere_in_water_um2_per_um3": {"400 to 700 nm": 12, "700 to 1350 nm": 4.2}, "mean_interband_ε2_from_800_to_2500_nm": 31}, "structure": {"cell": {"a": 4.533, "c": 2.774}, "sites": [["Nb", "1a", 0, 0, 0], ["W", "2d", "1/3", "2/3", 0.3366]], "relaxed_in": "r²SCAN", "starting_structure": "a calculated one from the Alexandria database"}, "ground_state": {"method": "r²SCAN", "program": "dft", "energy_above_hull_meV_per_atom": 4, "magnetic_order": "none"}, "notes_on_the_results": {"notes": ["The free electrons' plasma energy is 7.53 eV (7.6 across c and 7.5 along c). The mean ε₁ first rises through zero at 2.26 eV, but with an ε₂ of 21 that is too damped to count as a plasmon. The lowest zero that is sharp, or has little loss, is the plasmon at 14.99 eV.", "Up to 8 eV, the mean ε₂ of the transitions between bands has a local peak of 27 at 5.3 eV. It is already over 1 at 0.3 eV, the lowest energy that is looked at, so no onset is given. A clear window, in which it stays under 1 just above the plasmon, is looked for only where the plasmon lies under 5 eV.", "Between 0.5 and 5 eV, a small sphere of it in water absorbs with its most prominent peak at 3.82 eV, where its cross-section for each volume is 26 μm² per μm³ and ε is 1.0 + 14i for the polarisation that absorbs most. The sphere's plasmon needs ε₁ near −3.5 and a small ε₂.", "From 2.24 eV to 2.33 eV, ε₁ is negative for one polarisation and positive for another. But to count as hyperbolic it has to be larger in size than ε₂ in both, and no such range is 0.05 eV wide. Within that stretch it comes nearest at 2.28 eV, where ε is 0.27 + 21i across c and −0.29 + 21i along c."]}, "run_times": {"this_property": ["r²SCAN single point with independent-particle optics (3 atoms, 1,600 k-points, 53 bands, k·p interpolation between the k-points): 43 s on 4 vCPUs (AMD EPYC)."]}}